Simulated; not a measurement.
{"formula": "Ti2NiIrCu2Ga2", "space_group": "P-4m2", "property": "orbital make-up of the electronic states", "method": {"name": "r²SCAN, with Löwdin's projections of the states", "program": "our DFT code", "known_error": "In our tests on 61 crystals, our DFT code and VASP agreed within 0.05 eV on a centre and 1 point on a share nine times in ten, but another choice of orbitals often changes a share by 10 to 60% of itself, and typically moves a centre by 0.1 eV, or by 0.3 for an early metal's d and 0.7 for a metal's p."}, "notes": ["Our DFT code projects the states on free atoms' orbitals, made orthogonal by Löwdin's method, and our own script averages over energy, so counts and shares are approximate.", "A shell's centre is the mean energy of the middle 80% of its filled states, over all its element's atoms, and its marks are the means around their 10% and 90% points. Its count includes its share of the bonds, so a formally empty shell has one too.", "Energies are from the Fermi level, and states are counted down to −12 eV, or −17 for Ti 3d, Ga 4s and Ga 4p. A shell may have gaps between its marks, so its centre is a mean and needn't be a level. Weight in a distant band can pull a mark far out, and the centre too.", "Densities of states are of both spins, and are converged to about 5%, except beside narrow peaks and in dips. Those at the Fermi level are averaged over about 0.1 eV, so beside a steep edge they take in its tail.", "The rest of the states lies in shells that aren't named, such as most elements' outer s, or in no orbital, as between the atoms. Most metals' empty p shells aren't projected on, so their neighbours' counts and shares take in part of that weight.", "These states are calculated without spin–orbit coupling, which would split Ir 5d."], "structure": {"cell": {"a": 4.201, "c": 6.071}, "sites": [["Ti", "2g", 0, 0.5, 0.2459], ["Ni", "1a", 0, 0, 0], ["Ir", "1c", 0.5, 0.5, 0.5], ["Cu", "1b", 0.5, 0.5, 0], ["Cu", "1d", 0, 0, 0.5], ["Ga", "2g", 0, 0.5, 0.7634]], "relaxed_in": "r²SCAN", "starting_structure": "a calculated one from the Open Quantum Materials Database"}, "values": {"filled_shells": {"Ti 3d": {"electrons_per_atom": 2.9, "centre_eV": -2.32, "lower_mark_eV": -5.4, "upper_mark_eV": -0.2}, "Ni 3d": {"electrons_per_atom": 8.8, "centre_eV": -2.15, "lower_mark_eV": -3.4, "upper_mark_eV": -1.1}, "Ir 5d": {"electrons_per_atom": 8.0, "centre_eV": -3.3, "lower_mark_eV": -5.3, "upper_mark_eV": -1.5}, "Cu 3d": {"electrons_per_atom": 9.7, "centre_eV": -3.57, "lower_mark_eV": -4.6, "upper_mark_eV": -2.2}, "Ga 4s": {"electrons_per_atom": 1.2, "centre_eV": -7.63, "lower_mark_eV": -9.4, "upper_mark_eV": -2.8}, "Ga 4p": {"electrons_per_atom": 2.8, "centre_eV": -3.71, "lower_mark_eV": -6.4, "upper_mark_eV": -0.7}}, "states_at_the_fermi_level_per_eV_per_atom": 0.62, "mean_states_per_eV_per_atom_in_ranges_from_the_fermi_level": {"−1.5 to 0 eV": 0.59, "−0.3 to 0 eV": 0.68, "0 to 0.3 eV": 0.49, "0 to 1.5 eV": 0.54}, "shares_at_the_fermi_level_percent": {"Ti 3d": 50, "Ga 4p": 14, "Cu 3d": 11, "Ir 5d": 10, "Ni 3d": 7, "Ga 4s": 1, "the rest": 6}, "states_at_the_fermi_level_per_eV_per_atom_of_its_element": {"Ti 3d": 1.23, "Ni 3d": 0.35, "Ir 5d": 0.51, "Cu 3d": 0.27, "Ga 4s": 0.022, "Ga 4p": 0.35}}, "ground_state": {"method": "r²SCAN", "program": "our DFT code", "energy_above_hull_meV_per_atom": 77, "magnetic_order": "none"}, "notes_on_the_results": {"notes": ["Within 1.5 eV of the Fermi level the density of states, per eV and atom and averaged over about 0.1 eV, is highest (1.43) at +1.45 eV. Within 1.5 eV of the Fermi level it is lowest (0.15) at +0.40 eV."]}, "run_times": {"this_property": ["Our DFT code, r²SCAN single point with density of states (8 atoms, 486 k-points, 2,816-point k-mesh for the density of states): 28 s on 16 vCPUs (AMD EPYC)."]}}